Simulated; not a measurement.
{"formula": "Co2In9", "space_group": "P2_1/c", "property": "magnetic ground state among collinear orders", "method": {"name": "r²SCAN", "program": "dft", "known_error": "On metals of V to Ni other than oxides and halides in our tests, it told rightly whether a magnet has a net moment or is an antiferromagnet in 82 of 96, made strong magnets' net moments 14% too large on average, and gave moments to 13 of 22 that have no magnetic order. Its competing phases and elements may have used any of our builds. Put on one zero, their energies agreed within 0.13 meV per atom in nine of ten, but about one magnetic run in fifty ended in another state."}, "notes": ["r²SCAN puts the magnetic metals Cr, Fe and Co too low in energy beside many of their compounds, so one that has been made can seem unstable, most of all where that element is among its competing phases."], "values": {"magnetic_order": "none", "kind_of_order_is_decided_in_this_method": true, "net_moment_μB_per_formula_unit": 0.0}, "structure": {"cell": {"a": 6.946, "b": 6.958, "c": 9.611, "beta": 93.11}, "sites": [["Co", "4e", 0.258, 0.124, 0.8358], ["In", "2a", 0, 0, 0], ["In", "4e", 0.0815, 0.6981, 0.225], ["In", "4e", 0.22, 0.128, 0.5531], ["In", "4e", 0.3899, 0.6896, 0.4953], ["In", "4e", 0.4095, 0.0296, 0.2716]], "relaxed_in": "r²SCAN", "starting_structure": "a guess, made by putting other elements into another crystal's structure, and relaxing or resizing it with learned potentials"}, "ground_state": {"method": "r²SCAN", "program": "dft", "energy_above_hull_meV_per_atom": 48}, "notes_on_the_results": {"notes": ["No lower state came from starting with parallel or opposed spins. The first, coarse run had moments, which died in the relaxation."]}}